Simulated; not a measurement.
{"material": "amorphous Nb₆₉Ta₁₈Ti₁₃ oxide", "nominal_atomic_percent": {"Nb": 20.09, "O": 70.89, "Ta": 5.24, "Ti": 3.78}, "how_its_cells_were_made": "The learned potential PET-MAD-S 1.6 cooled 6 melts of about 101 atoms (starting temperature 3300 to 3700 K) at 72 to 81 K/ps, with its pressure corrected to DFT's, to 45% of their starting temperature, and then to 300 K in a few ps. VASP, in r²SCAN+rVV10 without spin, then relaxed each glass's atoms and volume at 0 K. Springs kept the hot anions from pairing. So fast a quench leaves more disorder than a real glass has, and the composition may really crystallise or unmix.", "cell": "Number 3 of 6. One cell's values scatter about the glass's.", "atoms_in_the_cell": {"Nb": 21, "O": 73, "Ta": 5, "Ti": 4}, "structure": {"method": "A learned potential's quench, last relaxed in r²SCAN+rVV10 by our DFT code.", "cubic_cell_side_angstrom": 11.141, "positions_angstrom": {"Nb": [[2.72, 3.73, 2.68], [8.42, 9.9, 5.45], [0.16, 0.77, 9.55], [4.63, 5.36, 10.0], [6.01, 4.67, 3.71], [8.17, 10.15, 9.12], [9.73, 3.41, 7.45], [3.32, 8.39, 10.24], [10.73, 4.73, 4.62], [1.92, 10.37, 3.98], [4.48, 1.98, 11.12], [6.93, 6.81, 6.17], [8.66, 9.58, 1.71], [1.77, 0.58, 1.14], [1.35, 7.72, 6.21], [0.34, 6.37, 8.88], [3.34, 7.1, 2.15], [8.04, 6.53, 9.4], [1.88, 2.43, 5.44], [3.46, 0.32, 8.08], [7.96, 2.31, 10.41]], "O": [[6.37, 5.84, 10.27], [0.15, 7.96, 7.53], [1.37, 1.96, 10.61], [2.93, 5.59, 3.19], [7.81, 7.3, 1.82], [3.01, 1.52, 6.69], [7.26, 6.35, 4.31], [3.86, 3.88, 10.8], [9.2, 4.45, 5.68], [8.29, 7.98, 6.2], [3.3, 7.15, 5.56], [3.17, 11.07, 2.51], [0.49, 1.79, 1.83], [10.18, 8.51, 1.23], [0.92, 10.22, 2.31], [7.62, 5.81, 7.69], [1.14, 8.8, 4.62], [1.09, 3.69, 3.85], [1.19, 0.68, 4.85], [1.43, 7.39, 2.07], [7.75, 10.23, 7.32], [1.59, 4.28, 1.27], [7.48, 0.75, 9.5], [1.37, 7.83, 10.37], [8.12, 9.88, 11.12], [0.77, 10.61, 11.04], [7.47, 8.26, 9.21], [7.99, 2.15, 1.17], [5.54, 0.81, 1.08], [7.63, 0.39, 4.72], [3.43, 0.23, 0.04], [9.39, 0.05, 2.13], [6.72, 3.17, 4.58], [3.87, 6.96, 9.19], [9.46, 2.52, 3.65], [9.86, 7.16, 9.46], [2.86, 9.01, 0.95], [4.84, 10.44, 7.18], [4.57, 4.74, 8.21], [9.95, 1.76, 10.79], [10.03, 5.66, 3.13], [8.24, 8.98, 3.66], [8.63, 3.54, 9.07], [5.04, 9.13, 10.98], [6.17, 2.88, 10.59], [10.54, 5.19, 7.82], [3.26, 9.8, 9.15], [2.57, 9.09, 6.92], [3.78, 6.51, 0.46], [0.51, 6.14, 5.31], [10.07, 10.29, 5.58], [3.64, 9.96, 4.72], [9.97, 10.53, 9.06], [6.52, 9.66, 2.05], [3.1, 2.36, 4.03], [7.37, 4.59, 2.3], [4.49, 8.64, 2.7], [8.75, 5.6, 10.99], [2.0, 6.25, 7.62], [0.19, 3.2, 6.04], [2.82, 4.15, 6.04], [4.29, 1.5, 9.21], [5.33, 7.43, 7.1], [10.84, 2.21, 8.36], [4.72, 3.87, 2.69], [1.55, 0.27, 8.43], [3.14, 2.23, 1.4], [5.97, 8.5, 4.97], [0.56, 4.94, 10.14], [5.32, 6.43, 2.76], [8.62, 2.11, 6.66], [5.3, 5.31, 5.51], [10.01, 3.86, 1.22]], "Ta": [[4.66, 10.22, 1.32], [4.32, 8.92, 6.16], [3.73, 5.56, 6.69], [6.41, 8.0, 3.14], [8.75, 5.62, 1.71]], "Ti": [[8.14, 2.09, 4.89], [9.65, 1.96, 1.91], [0.82, 8.67, 0.92], [0.38, 3.54, 0.18]]}}, "density": {"method": "The volume that VASP's r²SCAN+rVV10 gave after the learned potential's quench.", "known_error": "It was 4% from the measured density (root mean square) in 45 oxide glasses and dense films.", "g_per_cm3": 5.06}, "thermal_conductivity": {"method": "Calculated by the harmonic theory of Allen and Feldman, in r²SCAN+rVV10 without spin, by our plane-wave PAW DFT code. That relaxed the cell's atoms again at its volume, to 0.003 eV/Å, and found its force constants by perturbation theory, at 500 eV and Γ. They were interpolated to 4×4×4 wavevectors, with the long-ranged forces of the Born charges. A mode's diffusivity sums its couplings to the others by the heat flux, and we gave that sum's delta function a Gaussian's standard deviation of 1.1 meV, which is four spacings of the lower half of the modes. The modes have Bose–Einstein statistics, and the structure is frozen at every temperature. Anharmonicity, the long free paths of sound waves, any electrons' heat and a film's interfaces are left out.", "known_error": "It usually reads low, and it failed its check on films. For about 55 bulk oxide glasses at room temperature, it gave a median 0.8 of the measured value, and 0.65 to 1.1 for eight in ten. About a quarter of those were measured as diffusivities, which we multiplied by our own heat capacities. For 19 oxide and nitride films the median was 0.8 too, but that range was 0.5 to 1.6, and it predicted the changes between one laboratory's films no better than assuming none. In–Zn and In–Ga–Zn oxides read 0.45 to 0.75, and no oxide of Hf or Zr could be checked. Other temperatures are nearly unchecked, and the cold values can be much lower still, as Si₃N₄'s was at 100 K.", "cautions": ["Some of these results are doubtful; see the notes after them."], "at_300_k_w_per_m_k": 0.786, "along_x_y_and_z_at_300_k_w_per_m_k": [0.73, 0.784, 0.845], "by_temperature_w_per_m_k": {"100 K": 0.403, "150 K": 0.549, "200 K": 0.654, "250 K": 0.73, "300 K": 0.786, "400 K": 0.859, "500 K": 0.901, "600 K": 0.927}, "notes_on_the_results": {"cautions": ["In this cell, some interpolated modes away from Γ are imaginary, and are left out."]}}, "dielectric_response": {"method": "Perturbation theory in r²SCAN+rVV10 by our DFT code, on a shifted 2×2×2 mesh, with the ions' part from the harmonic modes at Γ. One soft mode can dominate that part in a cell.", "known_error": "These weren't themselves checked against measurements. In 356 oxide cells both constants were a median 2% above those of a method in VASP, whose static constant erred by about 25% against measured oxides. That one was 1.6 to 1.8 times too high for five of nine films with much La or Zr, and only 0.4 to 0.6 of the four highest measured constants, those of Nb₂O₅, SrTa₂O₆, LaLuO₃ and a bismuth borate.", "electronic_dielectric_constant": 4.87, "static_dielectric_constant": 28.7, "mean_born_charges_e": {"Nb": 6.51, "O": -2.59, "Ta": 6.26, "Ti": 5.27}}, "run_times": ["r²SCAN+rVV10 relaxation, perturbation theory with a field and Allen–Feldman sums in our DFT code (103 atoms): 571 s on 16 vCPUs (AMD EPYC)."]}